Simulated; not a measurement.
{"formula": "RbBS3", "space_group": "P2_1/c", "property": "point defect", "of": {"defect": "As on S's site", "site": ["S", "4e", 0.4337, 0.6772, 0.6689]}, "method": {"name": "HSE06 supercell at one k-point, with the atoms held where r²SCAN left them after a search in PBEsol, and corrected for its size", "program": "VASP 6.6.1, with our DFT code for the band gap and the permittivities, and pydefect 0.10.1 for the correction"}, "notes": ["Only the nearest neighbours are listed, so longer bonds may be left out.", "The remaining notes are on the crystal's structure and ground state.", "The gap in r²SCAN is typically 20 to 30% too narrow, by our tests."], "caution": "Some of these results are doubtful; see the notes after them.", "values": {"host_band_gap_eV": 3.47, "stable_charges": [1, 0, -1], "transition_levels": [{"charges": "+1/0", "above_valence_band_eV": 0.88, "below_conduction_band_eV": 2.59}, {"charges": "0/-1", "above_valence_band_eV": 1.45, "below_conduction_band_eV": 2.02}]}, "structure": {"cell": {"a": 7.128, "b": 11.925, "c": 5.83, "beta": 105.04}, "sites": [["Rb", "4e", 0.2412, 0.0802, 0.2976], ["B", "4e", 0.2084, 0.7317, 0.1839], ["S", "4e", 0.0557, 0.6962, 0.8731], ["S", "4e", 0.31, 0.5972, 0.348], ["S", "4e", 0.4337, 0.6772, 0.6689]], "relaxed_in": "r²SCAN", "starting_structure": "a measured one from the Crystallography Open Database"}, "ground_state": {"method": "r²SCAN", "program": "our DFT code", "energy_above_hull_meV_per_atom": 0, "magnetic_order": "none"}, "notes_on_the_results": {"notes": ["Charges from +1 to −1 were calculated, in a supercell of 60 atoms whose images lie 10.3 Å apart. There, at one mean-value k-point, away from Γ, VASP relaxed eleven defect structures with PBEsol, and then, with r²SCAN, the best at each charge that the defect held. A relaxation stops, often at its first step in the second functional, once it is predicted to gain under 4 meV more in the first or 8 meV in the second, and that gain is counted. One that runs out of steps may have up to 50 meV left. The size correction (after Kumagai and Oba) uses a static permittivity of 5.9 to 9.0 by axis. Of three sites it is on the one that is lowest at a charge of −1, by 0.60 and 1.44 eV in PBEsol. Its other charges were started only there, and on another site its levels may differ.", "VASP then ran HSE06 on three of the defect's structures and on the perfect cell, with the atoms held. Those are the states that were stable in r²SCAN or might become so, and the hybrid hasn't tested any other charge. The valence-band top is the perfect cell's highest level, moved by r²SCAN's step from its k-point to the true top, and the gap of 3.5 eV is HSE06's by our DFT code.", "As the Fermi level rises through the gap, the defect's charge goes from +1 to 0, then −1. (+1/0) lies 0.88 eV above the valence-band top and 2.59 eV below the conduction-band bottom. (0/−1) lies 1.45 eV above the valence-band top and 2.02 eV below the conduction-band bottom.", "Counting from the valence-band top, the study from r²SCAN's energies, in the same gap, has (+1/0) at 0.82 eV; (0/−1) at 1.38 eV.", "At a charge of −1, it has 1 B at 2.11 Å and 2 S at 2.27 to 2.33 Å, where S had 1 B at 1.96 Å and 1 S at 2.08 Å, and lies 0.3 Å off the site, and one S atom has moved 0.8 Å towards the defect's site. At a charge of 0, with one unpaired electron and 67% of the atoms' spin on one As, it has 1 B at 2.09 Å and 1 S at 2.22 Å, where S had 1 B at 1.96 Å and 1 S at 2.08 Å. At a charge of +1, it has 1 B at 2.07 Å and 2 S at 2.21 to 2.41 Å, where S had 1 B at 1.96 Å and 1 S at 2.08 Å, and lies 0.5 Å off the site.", "HSE06 often makes so wide a gap too narrow, by a few tenths of an eV or, in the widest, by over 2 eV, so levels may lie further from one edge or both than is given, and one just inside the true gap may be missed."], "on_the_method": {"known_error": "Only two deep acceptors' levels were checked, which were 0.06 and 0.13 eV deeper than measured."}}, "run_times": {"this_property": ["Our DFT code, r²SCAN single point (20 atoms, 24 k-points): 10 s on 4 vCPUs (Intel Xeon).", "Our DFT code, HSE06 single point with band energies (20 atoms, 24 k-points, bands at 4 k-points): 93 s on 32 vCPUs (AMD EPYC).", "Our DFT code, r²SCAN single point with band energies (20 atoms, 40 k-points, bands at 4 k-points): 23 s on 4 vCPUs (AMD EPYC).", "Our DFT code, r²SCAN DFPT Γ-point phonons, permittivity and Born charges with their ground state (20 atoms, 40 k-points, further k-points of its own for the field's response): 43 s on 16 vCPUs (AMD EPYC).", "pydefect, finite-size charge corrections, 12 runs: 2 to 4 s each on 4 vCPUs, summing to 31 s.", "Its runs, timed or not, include those on the perfect crystal, and the semilocal search for the defect's structures."]}}